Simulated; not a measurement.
{"material": "amorphous Ti₁O₁.₄₅N₀.₃₆ on monolayer WS₂", "family": "amorphous insulators on monolayer channels", "design": {"channel": "WS2", "host": "Ti", "guest": null, "share": 0.3, "nitrogen": 0.2}, "what": "one periodic stack of amorphous Ti₁O₁.₄₅N₀.₃₆ and monolayer WS₂, with two interfaces", "formula": "Ti42W12H8N16O64S24", "method": "A stack is periodic, with one perfect trigonal prismatic sheet of 12 formula units between the two faces of a film of the insulator. The film was melted and quenched alone by the learned potential PET-MAD, with every mass set to 25 u, and four hydrogens on each face, which extra anions balance (two H₂O in an oxide). Restraints kept it within 21 Å, the anions apart, and each hydrogen on an anion near its face. That potential, with D3's dispersion, laid the sheet on the film and set the stack's height. Then r²SCAN+rVV10 relaxed its atoms for up to about eight steps at Γ, and r²SCAN at one other k-point lined up the sheet and the film's middle by the potentials at their atoms. The insulator's edges are medians over 6 cells of the glass alone, which PET-MAD quenched and r²SCAN relaxed. They are from PBE0 with 1/ε∞ of exact exchange, in one snapshot of PET-MAD's zero-point and 300 K vibrations. The sheet is cut from the 2H crystal, as r²SCAN+rVV10 relaxes that. Its edges are the free sheet's in HSE06, each moved as spin–orbit coupling moves r²SCAN's. The code is our DFT code, but for the crystal, the spin–orbit shifts and the glass's ε∞, which are VASP's.", "check_against_measurements": {"summary": "This method failed its check, against 20 barriers for holes by photoemission on MoS₂ and WS₂ of one or more layers. A change of insulator was 1.31 eV off (root mean square), where 0.5 was allowed and predicting no change gives 1.28. The values were 1.0 eV off, and the worst, one each of TiO₂ and ZnO, 2.5 eV. Three changes of channel on silica were 0.95 eV off, against 0.57. Six conduction edges by internal photoemission were from 0.4 eV too low to 1.4 eV too high. These figures are from before hydrogen was tethered to the anions in the melt. The channel's gap, which the barrier for electrons subtracts, is unchecked, as are the density, the permittivity and the bonds.", "properties": {}}, "caveats": ["The barriers rest on the dipoles of the film's faces, which the potential and the assumed amount of hydrogen set, and the standard errors leave that out. The potential feels no long-range field, and nothing keeps a film unpolarised. So a stack's barriers are for the film's middle, between faces whose own can differ by 2 eV. An insulator that is grown on a sheet may meet it quite differently, and its screening of the sheet's gap isn't included.", "A stack has a gap if r²SCAN gives it over 0.3 eV at its one k-point. The others are averaged in, and the mean is unsound if they are the majority.", "By our own rule, a cell is partly crystallised if its cations' strongest Bragg peak is over half a perfect crystal's. Glassy ones have 0.15 to 0.4 of it, and some lie between.", "The hybrid's gaps of these glasses can miss those of real films by about 2 eV either way. Silica's is 9.9 eV against a measured 8.9 (Afanas'ev and Stesmans, 2000).", "The quick quench leaves defects in some films, such as molecules of water, or silicon with under four anions."], "this_stack": {"electron_barrier_ev": -0.011, "hole_barrier_ev": 1.358, "r2scan_gap_at_one_k_point_ev": 1.748}, "mean_of_all_stacks": {"electron_barrier_ev": -0.058, "hole_barrier_ev": 1.405, "percent_with_a_gap": 100.0}, "partly_crystallised": false, "strongest_bragg_peak_of_the_cations": 0.216, "closest_pair_across_without_hydrogen": {"atoms": "S–O", "angstrom": 2.9}, "hydrogens_on_no_anion": 0, "oxygens_with_two_or_more_hydrogens": 0, "quench_ps": 14.4, "structure_from_learned_potential": {"lattice_angstrom": [[10.97, 0.0, 0.0], [-5.485, 9.5, 0.0], [0.0, 0.0, 23.706]], "sites_fractional": [["W", 0.1555, 0.6602, 0.064], ["S", 0.8228, 0.3285, 0.9977], ["S", 0.8231, 0.3274, 0.1297], ["W", 0.324, 0.9948, 0.063], ["S", 0.9882, 0.6592, 0.9985], ["S", 0.9897, 0.6621, 0.13], ["W", 0.1561, 0.1616, 0.0625], ["S", 0.8235, 0.8275, 0.9971], ["S", 0.8237, 0.8287, 0.129], ["W", 0.3231, 0.4944, 0.0628], ["S", 0.9896, 0.1614, 0.9969], ["S", 0.9891, 0.1603, 0.1282], ["W", 0.4906, 0.8288, 0.0636], ["S", 0.1563, 0.4952, 0.9974], ["S", 0.1569, 0.4937, 0.1292], ["W", 0.4903, 0.3283, 0.0628], ["S", 0.1562, 0.9937, 0.9972], ["S", 0.1578, 0.9959, 0.1276], ["W", 0.657, 0.6611, 0.0633], ["S", 0.3232, 0.3279, 0.9968], ["S", 0.323, 0.3277, 0.128], ["W", 0.8223, 0.9942, 0.0628], ["S", 0.4905, 0.6624, 0.9979], ["S", 0.4897, 0.6615, 0.1286], ["W", 0.6564, 0.1611, 0.0635], ["S", 0.3229, 0.8267, 0.9983], ["S", 0.3228, 0.8283, 0.1293], ["W", 0.822, 0.4939, 0.0642], ["S", 0.4899, 0.1608, 0.9972], ["S", 0.4892, 0.1615, 0.129], ["W", 0.9892, 0.8271, 0.0631], ["S", 0.6574, 0.4951, 0.9974], ["S", 0.655, 0.4946, 0.1295], ["W", 0.9892, 0.3276, 0.0632], ["S", 0.6559, 0.9947, 0.9971], ["S", 0.657, 0.9949, 0.1295], ["O", 0.0745, 0.1945, 0.5473], ["O", 0.1601, 0.8475, 0.6545], ["Ti", 0.9322, 0.9987, 0.5272], ["O", 0.2884, 0.0302, 0.4929], ["Ti", 0.6604, 0.9255, 0.3186], ["Ti", 0.0649, 0.6413, 0.653], ["O", 0.7022, 0.4794, 0.7468], ["O", 0.2698, 0.0682, 0.8528], ["Ti", 0.9551, 0.0779, 0.3884], ["O", 0.7226, 0.2314, 0.7098], ["Ti", 0.2037, 0.3631, 0.7161], ["N", 0.7555, 0.951, 0.3918], ["Ti", 0.0903, 0.8376, 0.3173], ["O", 0.9715, 0.6554, 0.3211], ["O", 0.1844, 0.6176, 0.6955], ["Ti", 0.5846, 0.4806, 0.5787], ["O", 0.5812, 0.3117, 0.3489], ["N", 0.4363, 0.1481, 0.7318], ["O", 0.556, 0.7565, 0.4651], ["O", 0.9236, 0.437, 0.6521], ["O", 0.919, 0.3717, 0.7766], ["O", 0.1499, 0.361, 0.6312], ["O", 0.6775, 0.6718, 0.599], ["Ti", 0.4569, 0.1677, 0.5197], ["Ti", 0.3991, 0.5994, 0.3186], ["O", 0.0225, 0.9702, 0.3429], ["O", 0.4092, 0.505, 0.2469], ["O", 0.1212, 0.5934, 0.5829], ["O", 0.695, 0.7092, 0.8127], ["N", 0.0461, 0.0623, 0.4534], ["Ti", 0.6744, 0.874, 0.7786], ["O", 0.6096, 0.408, 0.6425], ["Ti", 0.6281, 0.7642, 0.5412], ["O", 0.8262, 0.1718, 0.6078], ["O", 0.8716, 0.0281, 0.7973], ["Ti", 0.7071, 0.254, 0.3632], ["O", 0.457, 0.8977, 0.4006], ["Ti", 0.7966, 0.687, 0.747], ["O", 0.0313, 0.8961, 0.2461], ["Ti", 0.021, 0.0668, 0.7493], ["Ti", 0.0007, 0.0521, 0.2726], ["O", 0.1348, 0.7849, 0.8918], ["Ti", 0.4504, 0.327, 0.3913], ["Ti", 0.2447, 0.2582, 0.6112], ["Ti", 0.281, 0.9476, 0.7143], ["O", 0.3102, 0.139, 0.3844], ["Ti", 0.6867, 0.7317, 0.4074], ["O", 0.0076, 0.2683, 0.4209], ["O", 0.3708, 0.3953, 0.3376], ["O", 0.4583, 0.7864, 0.2871], ["O", 0.8781, 0.9435, 0.604], ["O", 0.0324, 0.8949, 0.5453], ["Ti", 0.5714, 0.0595, 0.7319], ["O", 0.5288, 0.2804, 0.4626], ["O", 0.7012, 0.1761, 0.4366], ["Ti", 0.1848, 0.0044, 0.4304], ["N", 0.1427, 0.8274, 0.3966], ["O", 0.8053, 0.98, 0.2696], ["O", 0.4583, 0.385, 0.7855], ["Ti", 0.1317, 0.2779, 0.476], ["N", 0.4193, 0.8925, 0.7013], ["O", 0.3224, 0.5327, 0.7527], ["Ti", 0.1505, 0.88, 0.8277], ["O", 0.31, 0.3396, 0.4505], ["O", 0.9106, 0.8689, 0.6995], ["N", 0.1764, 0.2349, 0.7791], ["N", 0.1977, 0.4878, 0.3021], ["Ti", 0.5129, 0.3443, 0.7106], ["O", 0.4787, 0.5642, 0.536], ["Ti", 0.9743, 0.3398, 0.6004], ["O", 0.2672, 0.7321, 0.4841], ["O", 0.9482, 0.7926, 0.8106], ["O", 0.1614, 0.0025, 0.7559], ["O", 0.349, 0.6145, 0.3949], ["O", 0.8339, 0.7062, 0.4021], ["O", 0.7918, 0.7848, 0.5015], ["O", 0.6392, 0.2195, 0.551], ["Ti", 0.6084, 0.9742, 0.4488], ["O", 0.265, 0.8779, 0.2874], ["Ti", 0.6669, 0.0472, 0.5657], ["O", 0.608, 0.718, 0.3374], ["O", 0.806, 0.4374, 0.4197], ["N", 0.645, 0.7075, 0.7163], ["Ti", 0.0465, 0.3934, 0.3541], ["N", 0.9284, 0.3759, 0.5236], ["Ti", 0.8432, 0.4343, 0.7246], ["N", 0.4185, 0.5318, 0.8715], ["Ti", 0.7611, 0.345, 0.4921], ["N", 0.0489, 0.2115, 0.3237], ["O", 0.2093, 0.4704, 0.4955], ["O", 0.1586, 0.0812, 0.6372], ["Ti", 0.9451, 0.6201, 0.3995], ["N", 0.7559, 0.9966, 0.5125], ["N", 0.7044, 0.976, 0.7086], ["O", 0.8785, 0.3501, 0.3267], ["Ti", 0.3085, 0.1808, 0.7921], ["O", 0.5997, 0.8642, 0.6008], ["O", 0.4848, 0.7587, 0.7981], ["Ti", 0.8471, 0.1805, 0.7559], ["O", 0.6429, 0.0455, 0.7981], ["Ti", 0.403, 0.5467, 0.4619], ["O", 0.9852, 0.6489, 0.4868], ["O", 0.5155, 0.9898, 0.5117], ["O", 0.6456, 0.0858, 0.3244], ["O", 0.9285, 0.6888, 0.6085], ["O", 0.0883, 0.5567, 0.4036], ["O", 0.547, 0.5344, 0.4229], ["Ti", 0.7252, 0.8503, 0.6624], ["N", 0.345, 0.3366, 0.6791], ["Ti", 0.2249, 0.3336, 0.2835], ["N", 0.9912, 0.1995, 0.7114], ["Ti", 0.0197, 0.8947, 0.6258], ["O", 0.9455, 0.6326, 0.7176], ["N", 0.2386, 0.8186, 0.7786], ["Ti", 0.2733, 0.7484, 0.4119], ["O", 0.403, 0.2863, 0.5649], ["Ti", 0.3307, 0.7287, 0.7463], ["Ti", 0.1012, 0.5634, 0.5094], ["Ti", 0.4886, 0.5736, 0.7982], ["O", 0.7237, 0.4961, 0.5306], ["Ti", 0.8848, 0.693, 0.5349], ["O", 0.1523, 0.1836, 0.2322], ["H", 0.4048, 0.552, 0.2131], ["H", 0.3877, 0.8143, 0.2791], ["H", 0.0881, 0.9149, 0.2124], ["H", 0.3406, 0.9705, 0.2975], ["H", 0.4059, 0.6014, 0.8955], ["H", 0.2065, 0.7944, 0.9178], ["H", 0.3875, 0.4414, 0.8928], ["H", 0.8855, 0.7828, 0.8413]]}, "structure_after_r2scan": {"lattice_angstrom": [[10.97, 0.0, 0.0], [-5.485, 9.5, 0.0], [0.0, 0.0, 23.706]], "sites_fractional": [["W", 0.154, 0.6791, 0.0612], ["S", 0.8207, 0.3462, 0.9948], ["S", 0.8209, 0.3452, 0.1275], ["W", 0.3216, 0.013, 0.0604], ["S", 0.9856, 0.677, 0.9955], ["S", 0.9873, 0.679, 0.1275], ["W", 0.1536, 0.1789, 0.0603], ["S", 0.8207, 0.8451, 0.9946], ["S", 0.8215, 0.8464, 0.1272], ["W", 0.321, 0.5125, 0.0609], ["S", 0.9868, 0.1791, 0.9942], ["S", 0.9866, 0.1784, 0.1265], ["W", 0.4885, 0.8471, 0.0618], ["S", 0.1541, 0.5129, 0.9947], ["S", 0.1542, 0.5121, 0.1273], ["W", 0.4877, 0.346, 0.0606], ["S", 0.1538, 0.0117, 0.9942], ["S", 0.1554, 0.0132, 0.1259], ["W", 0.6549, 0.679, 0.0613], ["S", 0.3207, 0.3458, 0.9944], ["S", 0.3202, 0.3448, 0.1262], ["W", 0.8204, 0.0122, 0.0606], ["S", 0.489, 0.6811, 0.996], ["S", 0.4879, 0.6795, 0.1273], ["W", 0.6545, 0.1793, 0.0609], ["S", 0.3227, 0.8459, 0.9956], ["S", 0.3206, 0.8467, 0.1274], ["W", 0.8201, 0.5119, 0.0616], ["S", 0.4884, 0.1796, 0.9943], ["S", 0.4876, 0.1794, 0.1269], ["W", 0.9874, 0.8453, 0.0607], ["S", 0.6548, 0.513, 0.9948], ["S", 0.6531, 0.5116, 0.1276], ["W", 0.9872, 0.3456, 0.0608], ["S", 0.6537, 0.0123, 0.9946], ["S", 0.6554, 0.0136, 0.1276], ["O", 0.0692, 0.1813, 0.549], ["O", 0.1642, 0.8523, 0.6564], ["Ti", 0.9283, 0.9893, 0.5281], ["O", 0.2837, 0.0176, 0.4929], ["Ti", 0.6586, 0.9166, 0.3207], ["Ti", 0.0749, 0.6438, 0.6548], ["O", 0.7096, 0.479, 0.7497], ["O", 0.2675, 0.0761, 0.8533], ["Ti", 0.9526, 0.0691, 0.3904], ["O", 0.7317, 0.2326, 0.7147], ["Ti", 0.2126, 0.3868, 0.7101], ["N", 0.7525, 0.939, 0.3944], ["Ti", 0.088, 0.8292, 0.3185], ["O", 0.9696, 0.6463, 0.3223], ["O", 0.1873, 0.6061, 0.6976], ["Ti", 0.5785, 0.4635, 0.5822], ["O", 0.5806, 0.3038, 0.3508], ["N", 0.4312, 0.1556, 0.7299], ["O", 0.5515, 0.7445, 0.4664], ["O", 0.929, 0.4396, 0.6531], ["O", 0.9293, 0.3824, 0.7806], ["O", 0.1565, 0.3653, 0.6264], ["O", 0.6715, 0.6578, 0.6013], ["Ti", 0.4545, 0.1541, 0.5194], ["Ti", 0.402, 0.5917, 0.3194], ["O", 0.02, 0.9599, 0.3442], ["O", 0.4036, 0.4999, 0.2464], ["O", 0.1327, 0.6093, 0.5843], ["O", 0.7026, 0.7191, 0.815], ["N", 0.042, 0.0511, 0.4549], ["Ti", 0.6908, 0.8767, 0.7777], ["O", 0.6218, 0.4017, 0.6444], ["Ti", 0.6216, 0.7475, 0.5418], ["O", 0.8126, 0.1581, 0.61], ["O", 0.8919, 0.0355, 0.7872], ["Ti", 0.708, 0.248, 0.3658], ["O", 0.4556, 0.8861, 0.4006], ["Ti", 0.8087, 0.685, 0.7495], ["O", 0.0335, 0.8918, 0.2471], ["Ti", 0.0333, 0.0807, 0.7307], ["Ti", 0.0005, 0.0451, 0.2742], ["O", 0.1478, 0.7877, 0.8925], ["Ti", 0.4488, 0.3181, 0.3922], ["Ti", 0.2448, 0.255, 0.6124], ["Ti", 0.2881, 0.9548, 0.7168], ["O", 0.3068, 0.1308, 0.3842], ["Ti", 0.6851, 0.7217, 0.4099], ["O", 0.003, 0.2581, 0.4235], ["O", 0.3735, 0.3901, 0.3372], ["O", 0.4585, 0.7791, 0.2882], ["O", 0.8707, 0.9296, 0.6048], ["O", 0.0333, 0.8915, 0.5482], ["Ti", 0.5921, 0.0457, 0.7263], ["O", 0.5245, 0.2703, 0.4633], ["O", 0.6998, 0.1675, 0.4384], ["Ti", 0.1824, 0.9964, 0.4309], ["N", 0.138, 0.8169, 0.3981], ["O", 0.8053, 0.9718, 0.2727], ["O", 0.46, 0.39, 0.7841], ["Ti", 0.1284, 0.2693, 0.4782], ["N", 0.4165, 0.8892, 0.7004], ["O", 0.3346, 0.542, 0.7528], ["Ti", 0.1537, 0.8854, 0.8295], ["O", 0.3049, 0.3296, 0.451], ["O", 0.9061, 0.8571, 0.6993], ["N", 0.1855, 0.2436, 0.7646], ["N", 0.1963, 0.4802, 0.3043], ["Ti", 0.5158, 0.3507, 0.711], ["O", 0.476, 0.5498, 0.5366], ["Ti", 0.9652, 0.3243, 0.6051], ["O", 0.2679, 0.7252, 0.4837], ["O", 0.9484, 0.7776, 0.8142], ["O", 0.1578, 0.9992, 0.7584], ["O", 0.3457, 0.6026, 0.3956], ["O", 0.8328, 0.6971, 0.4036], ["O", 0.7888, 0.7728, 0.5032], ["O", 0.6371, 0.2108, 0.5514], ["Ti", 0.6068, 0.9668, 0.4485], ["O", 0.2656, 0.8704, 0.2905], ["Ti", 0.6586, 0.0304, 0.5662], ["O", 0.6058, 0.7082, 0.3397], ["O", 0.8054, 0.4281, 0.4228], ["N", 0.6472, 0.6902, 0.7188], ["Ti", 0.0466, 0.3851, 0.3564], ["N", 0.9301, 0.3741, 0.5293], ["Ti", 0.8489, 0.4367, 0.7264], ["N", 0.4196, 0.539, 0.8704], ["Ti", 0.762, 0.3398, 0.4957], ["N", 0.0539, 0.2043, 0.3273], ["O", 0.207, 0.462, 0.4974], ["O", 0.136, 0.0856, 0.6512], ["Ti", 0.9439, 0.6116, 0.4005], ["N", 0.752, 0.9873, 0.5132], ["N", 0.6964, 0.957, 0.7034], ["O", 0.8791, 0.343, 0.3291], ["Ti", 0.3081, 0.1826, 0.79], ["O", 0.5899, 0.845, 0.5996], ["O", 0.4976, 0.7658, 0.7953], ["Ti", 0.8652, 0.1963, 0.7598], ["O", 0.661, 0.042, 0.7954], ["Ti", 0.3984, 0.5361, 0.4628], ["O", 0.9843, 0.6416, 0.4893], ["O", 0.5113, 0.9811, 0.5118], ["O", 0.6473, 0.0777, 0.3285], ["O", 0.9289, 0.6857, 0.6117], ["O", 0.0868, 0.5486, 0.4054], ["O", 0.544, 0.5232, 0.4242], ["Ti", 0.7169, 0.8219, 0.6606], ["N", 0.3611, 0.3601, 0.6716], ["Ti", 0.2236, 0.3268, 0.2843], ["N", 0.994, 0.223, 0.7057], ["Ti", 0.0196, 0.8882, 0.6268], ["O", 0.9536, 0.6346, 0.7191], ["N", 0.246, 0.8243, 0.7816], ["Ti", 0.2705, 0.7384, 0.4114], ["O", 0.3999, 0.2679, 0.567], ["Ti", 0.3349, 0.7316, 0.748], ["Ti", 0.1051, 0.5622, 0.5126], ["Ti", 0.4987, 0.5803, 0.7979], ["O", 0.7225, 0.4888, 0.5331], ["Ti", 0.883, 0.683, 0.5374], ["O", 0.1446, 0.179, 0.232], ["H", 0.3925, 0.5492, 0.2147], ["H", 0.3888, 0.8087, 0.2811], ["H", 0.0904, 0.9102, 0.2136], ["H", 0.3405, 0.963, 0.3016], ["H", 0.4337, 0.618, 0.8968], ["H", 0.1985, 0.7383, 0.8997], ["H", 0.3544, 0.4441, 0.888], ["H", 0.8856, 0.7745, 0.8438]]}, "definitions": "The barrier for holes is the channel's valence edge less the insulator's, and that for electrons is the insulator's conduction edge less the channel's. By our own rule, the glass's valence edge passes over one filled level for every 20 anions, which in oxides usually puts it 0.2 to 0.7 eV under the highest, and with nitrogen can put it further. Its conduction edge passes over up to as many empty levels that are spread over fewer than ten atoms.", "run_times": ["r²SCAN and HSE06 on the channel in our DFT code, 2 runs (3 to 12 atoms): 22 to 28 s each on 16 vCPUs (AMD EPYC, Intel Xeon).", "melt, quench and vibrations of the glass with PET-MAD, 6 runs (107 atoms): 2,569 to 3,257 s each on 4 vCPUs (AMD EPYC).", "r²SCAN relaxation of the glass in our DFT code, 6 runs (107 atoms): 249 to 757 s each on 16 vCPUs (AMD EPYC).", "levels of the glass in our DFT code, once with HSE06 and twice with dielectric-dependent PBE0, 6 runs (107 atoms): 299 to 1,063 s each on 16 vCPUs (AMD EPYC, Intel Xeon).", "melt and quench of the film with PET-MAD, 16 runs (130 atoms): 1,856 to 2,684 s each on 4 vCPUs (AMD EPYC).", "relaxation of the sheet on the film with PET-MAD and D3, 16 runs (166 atoms): 508 to 703 s each on 4 vCPUs (AMD EPYC).", "r²SCAN+rVV10 relaxation of the stack in our DFT code, 16 runs (166 atoms): 76 to 157 s each on 16 vCPUs (AMD EPYC, Intel Xeon)."]}